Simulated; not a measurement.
{"material": "amorphous Ti₀.₉Sm₀.₁O₁.₉₅ on Si", "family": "amorphous insulators on silicon, germanium and other cubic channels", "design": {"channel": "Si", "host": "Ti", "guest": "Sm", "share": 0.1, "nitrogen": 0}, "what": "one periodic stack of amorphous Ti₀.₉Sm₀.₁O₁.₉₅ and Si(001), with two interfaces", "formula": "Sm4Ti35O92Si88", "method": "A stack is periodic, with two abrupt interfaces on Si(001), and has no native oxide, interlayer, hydrogen or fixed charge. The insulator has just enough extra anions to take the electrons of the faces' cut bonds. The insulator was melted and quenched between the faces by the learned potential PET-MAD, with every mass set to 25 u, under restraints that keep the channel whole, its back bonds free of anions, the anions apart and the film unpolarised. Then r²SCAN relaxed it for up to about eight steps at one k-point, with the channel's inner planes held, and lined up the two sides by the potentials at their atoms. The insulator's edges are medians over 6 cells of the glass alone, which PET-MAD quenched and r²SCAN relaxed. They are from PBE0 with 1/ε∞ of exact exchange, in one snapshot of PET-MAD's zero-point and 300 K vibrations. The channel's edges are HSE06's at r²SCAN's lattice, with the valence edge raised as spin–orbit coupling raises r²SCAN's. The code is our DFT code, but for the channel's lattice and spin–orbit shift and the glass's ε∞, which are VASP's.", "check_against_measurements": {"summary": "This method failed its check, against internal photoemission from one group on 12 channels and photoemission from seven groups on silicon. Between channels, a change in the insulator's conduction edge over the channel's valence edge was 0.68 eV off (root mean square), where 0.5 was allowed and predicting no change gives 0.70. A change of insulator was 0.69 eV off for electrons, against 0.64, and 0.87 for holes, against 0.92. Without silica, both were about twice as far off as predicting no change. Against internal photoemission, the conduction edges of insulators other than silica lay 0.5 eV too low on silicon, on average, and 0.5 eV too high on germanium. Barriers for holes were 0.7 eV too high on average, and Al₂O₃'s and HfO₂'s on silicon 0.9 to 2.3 eV too high. Nine of the alloy channels weren't compared, SiGe among them. The channel's gap, which the barrier for electrons subtracts, is unchecked, as are the density, the permittivity and the bonds.", "properties": {}}, "known_limit": "Where our DFT code holds a lanthanide's 4f shell in the core, it uses pslibrary's PAW files with an added f projector. That projector was set by agreement with VASP, so a repeat in VASP isn't wholly independent.", "caveats": ["The potential feels no long-range field, and it sets where the ions near the interface end up, and so the interface's dipole. Melting eight pairs again in r²SCAN moved their mean barriers by up to 0.7 eV, and the standard errors leave that out.", "A stack has a gap if r²SCAN gives it over 0.3 eV at its one k-point. The others are averaged in, and the mean is unsound if they are the majority.", "The learned potential treated Sm as Y. DFT has Sm with its 4f shell in the core, so the edges leave out any 4f levels.", "By our own rule, a cell is partly crystallised if its cations' strongest Bragg peak is over half a perfect crystal's. Glassy ones have 0.15 to 0.4 of it, and some lie between.", "The hybrid's gaps of these glasses can miss those of real films by about 2 eV either way. Silica's is 9.9 eV against a measured 8.9 (Afanas'ev and Stesmans, 2000)."], "against_photoemission": "This very pair wasn't compared. In the check's TiO₂ on Si, the barrier for holes is 1.13 eV above one group's measured value. This design may miss by another amount.", "this_stack": {"electron_barrier_ev": 0.043, "hole_barrier_ev": 3.589, "r2scan_gap_at_one_k_point_ev": 0.195}, "mean_of_all_stacks": {"electron_barrier_ev": 0.217, "hole_barrier_ev": 3.417, "percent_with_a_gap": 50.0}, "partly_crystallised": false, "strongest_bragg_peak_of_the_cations": 0.334, "mean_atom_of_the_channel_faces": {"bonds_to_insulator_anions": 2.062, "bonds_to_insulator_cations": 0.062, "bonds_along_the_face": 0.0, "share_with_under_four_bonds": 0.0}, "largest_force_left_ev_angstrom": 0.383, "quench_ps": 13.8, "structure_from_learned_potential": {"lattice_angstrom": [[10.88, 0.0, 0.0], [0.0, 10.88, 0.0], [0.0, 0.0, 31.183]], "sites_fractional": [["Si", 0.9737, 0.9807, 0.4342], ["Si", 0.2802, 0.2767, 0.4349], ["Si", 0.0135, 0.5222, 0.4386], ["Si", 0.2276, 0.7223, 0.4388], ["Si", 0.5208, 0.0227, 0.4355], ["Si", 0.7309, 0.2244, 0.437], ["Si", 0.4838, 0.4841, 0.4385], ["Si", 0.7746, 0.7707, 0.4366], ["Si", 0.1239, 0.3777, 0.3952], ["Si", 0.3796, 0.1291, 0.3917], ["Si", 0.1261, 0.8726, 0.395], ["Si", 0.3731, 0.6225, 0.394], ["Si", 0.6271, 0.3754, 0.3949], ["Si", 0.8703, 0.1228, 0.391], ["Si", 0.6257, 0.8743, 0.3939], ["Si", 0.8782, 0.6278, 0.3925], ["Si", 0.0007, 0.2508, 0.3504], ["Si", 0.2501, 0.0001, 0.3506], ["Si", 0.0023, 0.7522, 0.3488], ["Si", 0.2488, 0.4991, 0.3494], ["Si", 0.5039, 0.2539, 0.3486], ["Si", 0.7474, 0.9973, 0.3481], ["Si", 0.4987, 0.7492, 0.3506], ["Si", 0.7506, 0.5006, 0.3504], ["Si", 0.125, 0.125, 0.3053], ["Si", 0.375, 0.375, 0.3053], ["Si", 0.125, 0.625, 0.3053], ["Si", 0.375, 0.875, 0.3053], ["Si", 0.625, 0.125, 0.3053], ["Si", 0.875, 0.375, 0.3053], ["Si", 0.625, 0.625, 0.3053], ["Si", 0.875, 0.875, 0.3053], ["Si", 0.0, 0.0, 0.2617], ["Si", 0.25, 0.25, 0.2617], ["Si", 0.0, 0.5, 0.2617], ["Si", 0.25, 0.75, 0.2617], ["Si", 0.5, 0.0, 0.2617], ["Si", 0.75, 0.25, 0.2617], ["Si", 0.5, 0.5, 0.2617], ["Si", 0.75, 0.75, 0.2617], ["Si", 0.125, 0.375, 0.2181], ["Si", 0.375, 0.125, 0.2181], ["Si", 0.125, 0.875, 0.2181], ["Si", 0.375, 0.625, 0.2181], ["Si", 0.625, 0.375, 0.2181], ["Si", 0.875, 0.125, 0.2181], ["Si", 0.625, 0.875, 0.2181], ["Si", 0.875, 0.625, 0.2181], ["Si", 0.0, 0.25, 0.1744], ["Si", 0.25, 0.0, 0.1744], ["Si", 0.0, 0.75, 0.1744], ["Si", 0.25, 0.5, 0.1744], ["Si", 0.5, 0.25, 0.1744], ["Si", 0.75, 0.0, 0.1744], ["Si", 0.5, 0.75, 0.1744], ["Si", 0.75, 0.5, 0.1744], ["Si", 0.125, 0.125, 0.1308], ["Si", 0.375, 0.375, 0.1308], ["Si", 0.125, 0.625, 0.1308], ["Si", 0.375, 0.875, 0.1308], ["Si", 0.625, 0.125, 0.1308], ["Si", 0.875, 0.375, 0.1308], ["Si", 0.625, 0.625, 0.1308], ["Si", 0.875, 0.875, 0.1308], ["Si", 0.9958, 0.0035, 0.0862], ["Si", 0.2517, 0.2533, 0.086], ["Si", 0.0036, 0.4989, 0.0865], ["Si", 0.2431, 0.759, 0.0876], ["Si", 0.4991, 0.9973, 0.087], ["Si", 0.7458, 0.2539, 0.0861], ["Si", 0.5004, 0.4966, 0.087], ["Si", 0.7453, 0.755, 0.0879], ["Si", 0.1343, 0.3807, 0.0399], ["Si", 0.3742, 0.1213, 0.044], ["Si", 0.119, 0.8822, 0.0408], ["Si", 0.374, 0.6305, 0.0496], ["Si", 0.6161, 0.3716, 0.0395], ["Si", 0.8753, 0.134, 0.0425], ["Si", 0.6244, 0.8765, 0.042], ["Si", 0.8699, 0.6286, 0.0474], ["Si", 0.0127, 0.2487, 0.9977], ["Si", 0.2235, 0.0328, 0.9989], ["Si", 0.0019, 0.737, 0.0018], ["Si", 0.2332, 0.547, 0.0009], ["Si", 0.5096, 0.2185, 0.9965], ["Si", 0.7298, 0.0269, 0.0008], ["Si", 0.5039, 0.7334, 0.0031], ["Si", 0.7755, 0.4791, 0.0054], ["O", 0.2262, 0.9756, 0.5304], ["O", 0.2772, 0.5718, 0.7186], ["Sm", 0.6938, 0.288, 0.8611], ["Ti", 0.9178, 0.635, 0.7579], ["O", 0.1324, 0.7714, 0.6249], ["O", 0.1424, 0.0058, 0.6167], ["Ti", 0.3031, 0.7438, 0.6265], ["O", 0.2602, 0.1151, 0.8712], ["O", 0.8272, 0.1334, 0.8862], ["O", 0.4706, 0.6558, 0.8942], ["O", 0.0395, 0.5283, 0.9191], ["O", 0.6808, 0.448, 0.7268], ["Sm", 0.4855, 0.5516, 0.6669], ["Ti", 0.2173, 0.4651, 0.8467], ["O", 0.4734, 0.9569, 0.5639], ["O", 0.3836, 0.1028, 0.7848], ["O", 0.2331, 0.2128, 0.479], ["O", 0.6, 0.2556, 0.6275], ["Ti", 0.8505, 0.7972, 0.5814], ["O", 0.1162, 0.1342, 0.9954], ["Ti", 0.1907, 0.4635, 0.685], ["Ti", 0.1404, 0.755, 0.8221], ["O", 0.1232, 0.1413, 0.6787], ["O", 0.4885, 0.767, 0.6386], ["Ti", 0.334, 0.7179, 0.926], ["O", 0.8674, 0.2659, 0.8061], ["Ti", 0.501, 0.0899, 0.7453], ["O", 0.7289, 0.7104, 0.4819], ["O", 0.5121, 0.7506, 0.5348], ["O", 0.3191, 0.2015, 0.61], ["Ti", 0.3663, 0.6037, 0.7677], ["O", 0.4317, 0.2458, 0.9533], ["Ti", 0.8488, 0.3837, 0.5218], ["Ti", 0.6217, 0.5696, 0.9205], ["O", 0.2939, 0.7731, 0.4812], ["O", 0.7694, 0.2676, 0.5651], ["O", 0.0671, 0.5602, 0.6642], ["O", 0.8303, 0.4211, 0.6362], ["O", 0.5758, 0.497, 0.6108], ["Ti", 0.9718, 0.4821, 0.6146], ["O", 0.2961, 0.57, 0.9536], ["O", 0.4076, 0.7994, 0.9693], ["Ti", 0.4853, 0.9212, 0.673], ["O", 0.5908, 0.8288, 0.8333], ["O", 0.3079, 0.5848, 0.6358], ["O", 0.9931, 0.7353, 0.856], ["O", 0.0908, 0.3406, 0.6368], ["Ti", 0.2145, 0.9672, 0.896], ["Ti", 0.4501, 0.7501, 0.8435], ["O", 0.5996, 0.976, 0.6365], ["O", 0.012, 0.2748, 0.9437], ["O", 0.9011, 0.1605, 0.644], ["O", 0.7744, 0.5199, 0.9537], ["O", 0.9283, 0.6465, 0.6053], ["O", 0.2919, 0.7891, 0.5703], ["O", 0.1208, 0.622, 0.4523], ["O", 0.1763, 0.7955, 0.9229], ["O", 0.6318, 0.1932, 0.7543], ["Ti", 0.44, 0.2392, 0.6483], ["O", 0.9926, 0.8485, 0.5523], ["O", 0.5075, 0.6019, 0.8113], ["O", 0.2684, 0.0092, 0.9494], ["O", 0.1112, 0.634, 0.9974], ["Ti", 0.3864, 0.869, 0.5196], ["O", 0.2993, 0.3665, 0.8825], ["O", 0.6248, 0.1234, 0.4504], ["O", 0.5396, 0.5418, 0.4823], ["O", 0.0991, 0.1746, 0.7979], ["Ti", 0.005, 0.3225, 0.7772], ["Ti", 0.9899, 0.2479, 0.6791], ["O", 0.8162, 0.8955, 0.8635], ["O", 0.922, 0.4755, 0.7665], ["O", 0.7252, 0.4858, 0.5417], ["Ti", 0.9191, 0.424, 0.9343], ["O", 0.7024, 0.7106, 0.5733], ["O", 0.2002, 0.9938, 0.743], ["O", 0.9521, 0.7597, 0.9524], ["O", 0.3808, 0.3792, 0.4506], ["O", 0.0649, 0.7044, 0.7746], ["O", 0.164, 0.9218, 0.8299], ["O", 0.7657, 0.6721, 0.7878], ["O", 0.7968, 0.2735, 0.4795], ["O", 0.1101, 0.3653, 0.7232], ["O", 0.8882, 0.3779, 0.996], ["O", 0.2029, 0.6325, 0.863], ["O", 0.7359, 0.9344, 0.5695], ["Ti", 0.5859, 0.8544, 0.5841], ["O", 0.6723, 0.4111, 0.8043], ["Ti", 0.1629, 0.97, 0.6857], ["O", 0.3117, 0.8871, 0.6691], ["O", 0.0922, 0.1848, 0.5595], ["Ti", 0.7438, 0.7635, 0.8421], ["Ti", 0.1432, 0.1095, 0.5106], ["O", 0.4413, 0.1092, 0.6884], ["Ti", 0.7444, 0.3191, 0.7566], ["O", 0.355, 0.8532, 0.8786], ["Sm", 0.0104, 0.2163, 0.87], ["Ti", 0.635, 0.5547, 0.7742], ["Ti", 0.6345, 0.633, 0.5208], ["Ti", 0.8733, 0.989, 0.9068], ["O", 0.9725, 0.4215, 0.5615], ["O", 0.0225, 0.0519, 0.4768], ["O", 0.9385, 0.4709, 0.4792], ["O", 0.5796, 0.6307, 0.9761], ["Ti", 0.384, 0.2258, 0.8961], ["O", 0.8745, 0.8767, 0.45], ["O", 0.0421, 0.017, 0.9001], ["O", 0.724, 0.6531, 0.8823], ["O", 0.7972, 0.9711, 0.9588], ["O", 0.0766, 0.3877, 0.8308], ["O", 0.3007, 0.4746, 0.7973], ["O", 0.3189, 0.7421, 0.7984], ["Sm", 0.7434, 0.1065, 0.6071], ["Ti", 0.9804, 0.7354, 0.6596], ["O", 0.3767, 0.3717, 0.6741], ["O", 0.4564, 0.9618, 0.4768], ["Ti", 0.0477, 0.6913, 0.9083], ["O", 0.8725, 0.851, 0.6351], ["O", 0.8845, 0.6728, 0.7041], ["Ti", 0.2177, 0.0578, 0.7948], ["O", 0.5145, 0.1976, 0.8669], ["O", 0.8653, 0.3707, 0.8853], ["O", 0.5994, 0.4215, 0.9036], ["O", 0.8912, 0.2628, 0.7273], ["O", 0.0459, 0.8637, 0.694], ["Ti", 0.1553, 0.1792, 0.6131], ["O", 0.5137, 0.6125, 0.7339], ["Ti", 0.1391, 0.8809, 0.5757], ["O", 0.6237, 0.1247, 0.9849], ["O", 0.5354, 0.9301, 0.7288], ["Ti", 0.6966, 0.3941, 0.5997]]}, "structure_after_r2scan": {"lattice_angstrom": [[10.88, 0.0, 0.0], [0.0, 10.88, 0.0], [0.0, 0.0, 31.183]], "sites_fractional": [["Si", 0.9732, 0.976, 0.433], ["Si", 0.2817, 0.2725, 0.4338], ["Si", 0.0184, 0.5191, 0.4382], ["Si", 0.2283, 0.7206, 0.438], ["Si", 0.5214, 0.0205, 0.4358], ["Si", 0.7286, 0.2218, 0.4348], ["Si", 0.481, 0.4806, 0.4367], ["Si", 0.7751, 0.7676, 0.436], ["Si", 0.1248, 0.3739, 0.3952], ["Si", 0.3805, 0.1254, 0.3916], ["Si", 0.1267, 0.8706, 0.3948], ["Si", 0.3728, 0.6216, 0.3935], ["Si", 0.6259, 0.3737, 0.3942], ["Si", 0.8707, 0.1205, 0.3908], ["Si", 0.6247, 0.8715, 0.3946], ["Si", 0.8786, 0.6235, 0.3932], ["Si", 0.0002, 0.2496, 0.35], ["Si", 0.2496, 0.9989, 0.3501], ["Si", 0.0011, 0.7501, 0.3489], ["Si", 0.2481, 0.4977, 0.3491], ["Si", 0.5026, 0.252, 0.3482], ["Si", 0.7463, 0.9955, 0.3481], ["Si", 0.4983, 0.7484, 0.3501], ["Si", 0.7502, 0.4995, 0.35], ["Si", 0.125, 0.125, 0.3053], ["Si", 0.375, 0.375, 0.3053], ["Si", 0.125, 0.625, 0.3053], ["Si", 0.375, 0.875, 0.3053], ["Si", 0.625, 0.125, 0.3053], ["Si", 0.875, 0.375, 0.3053], ["Si", 0.625, 0.625, 0.3053], ["Si", 0.875, 0.875, 0.3053], ["Si", 0.0, 0.0, 0.2617], ["Si", 0.25, 0.25, 0.2617], ["Si", 0.0, 0.5, 0.2617], ["Si", 0.25, 0.75, 0.2617], ["Si", 0.5, 0.0, 0.2617], ["Si", 0.75, 0.25, 0.2617], ["Si", 0.5, 0.5, 0.2617], ["Si", 0.75, 0.75, 0.2617], ["Si", 0.125, 0.375, 0.2181], ["Si", 0.375, 0.125, 0.2181], ["Si", 0.125, 0.875, 0.2181], ["Si", 0.375, 0.625, 0.2181], ["Si", 0.625, 0.375, 0.2181], ["Si", 0.875, 0.125, 0.2181], ["Si", 0.625, 0.875, 0.2181], ["Si", 0.875, 0.625, 0.2181], ["Si", 0.0, 0.25, 0.1744], ["Si", 0.25, 0.0, 0.1744], ["Si", 0.0, 0.75, 0.1744], ["Si", 0.25, 0.5, 0.1744], ["Si", 0.5, 0.25, 0.1744], ["Si", 0.75, 0.0, 0.1744], ["Si", 0.5, 0.75, 0.1744], ["Si", 0.75, 0.5, 0.1744], ["Si", 0.125, 0.125, 0.1308], ["Si", 0.375, 0.375, 0.1308], ["Si", 0.125, 0.625, 0.1308], ["Si", 0.375, 0.875, 0.1308], ["Si", 0.625, 0.125, 0.1308], ["Si", 0.875, 0.375, 0.1308], ["Si", 0.625, 0.625, 0.1308], ["Si", 0.875, 0.875, 0.1308], ["Si", 0.9966, 0.0026, 0.0854], ["Si", 0.2522, 0.2528, 0.0865], ["Si", 0.0042, 0.4987, 0.0871], ["Si", 0.2447, 0.7579, 0.0878], ["Si", 0.5013, 0.996, 0.0869], ["Si", 0.7469, 0.2524, 0.0855], ["Si", 0.5003, 0.4967, 0.0872], ["Si", 0.7453, 0.7558, 0.0879], ["Si", 0.1347, 0.3806, 0.0405], ["Si", 0.3762, 0.1217, 0.0447], ["Si", 0.1238, 0.8817, 0.0401], ["Si", 0.3738, 0.6296, 0.0492], ["Si", 0.6177, 0.374, 0.0393], ["Si", 0.8744, 0.1317, 0.0407], ["Si", 0.6277, 0.8779, 0.0404], ["Si", 0.8697, 0.6274, 0.0482], ["Si", 0.0142, 0.2493, 0.9989], ["Si", 0.2273, 0.0372, 0.9989], ["Si", 0.0041, 0.733, 0.0041], ["Si", 0.2331, 0.5447, 0.0013], ["Si", 0.5114, 0.2208, 0.9983], ["Si", 0.7296, 0.0278, 0.997], ["Si", 0.5053, 0.7343, 0.0038], ["Si", 0.7767, 0.4816, 0.0045], ["O", 0.2283, 0.9647, 0.5321], ["O", 0.2279, 0.5644, 0.7349], ["Sm", 0.6868, 0.2855, 0.8583], ["Ti", 0.9035, 0.6456, 0.7559], ["O", 0.1336, 0.7657, 0.6283], ["O", 0.1446, 0.9998, 0.6164], ["Ti", 0.304, 0.7325, 0.6311], ["O", 0.2466, 0.1142, 0.8708], ["O", 0.8377, 0.1277, 0.8794], ["O", 0.4699, 0.6631, 0.8944], ["O", 0.0435, 0.5211, 0.9111], ["O", 0.6783, 0.4613, 0.7212], ["Sm", 0.5231, 0.535, 0.6649], ["Ti", 0.1963, 0.4738, 0.859], ["O", 0.4676, 0.9484, 0.5672], ["O", 0.3829, 0.1096, 0.7822], ["O", 0.2373, 0.2028, 0.4779], ["O", 0.6029, 0.2323, 0.619], ["Ti", 0.85, 0.7945, 0.5785], ["O", 0.1167, 0.134, 0.994], ["Ti", 0.1701, 0.4886, 0.6873], ["Ti", 0.1337, 0.7646, 0.8247], ["O", 0.1369, 0.1417, 0.6808], ["O", 0.4884, 0.7538, 0.6385], ["Ti", 0.3337, 0.7173, 0.9279], ["O", 0.8565, 0.2752, 0.7948], ["Ti", 0.4946, 0.0911, 0.7408], ["O", 0.7304, 0.7061, 0.482], ["O", 0.5147, 0.7488, 0.5334], ["O", 0.2971, 0.2121, 0.6124], ["Ti", 0.3478, 0.5884, 0.7746], ["O", 0.4273, 0.2538, 0.9566], ["Ti", 0.8544, 0.3766, 0.5195], ["Ti", 0.6257, 0.5796, 0.9194], ["O", 0.2947, 0.77, 0.4812], ["O", 0.7836, 0.258, 0.5619], ["O", 0.0446, 0.5809, 0.6732], ["O", 0.7939, 0.4345, 0.6308], ["O", 0.5482, 0.4698, 0.598], ["Ti", 0.9506, 0.4849, 0.6174], ["O", 0.2969, 0.5672, 0.9534], ["O", 0.4088, 0.8011, 0.9698], ["Ti", 0.4909, 0.914, 0.672], ["O", 0.5708, 0.8489, 0.8329], ["O", 0.3017, 0.5749, 0.652], ["O", 0.005, 0.7586, 0.8645], ["O", 0.0823, 0.3677, 0.6427], ["Ti", 0.2136, 0.9649, 0.8991], ["Ti", 0.4406, 0.7541, 0.844], ["O", 0.6133, 0.9571, 0.637], ["O", 0.0146, 0.2781, 0.9448], ["O", 0.954, 0.1721, 0.6321], ["O", 0.7776, 0.5238, 0.9524], ["O", 0.9221, 0.6551, 0.6092], ["O", 0.2932, 0.773, 0.5738], ["O", 0.1229, 0.6206, 0.4524], ["O", 0.1793, 0.8024, 0.9308], ["O", 0.6252, 0.1949, 0.7466], ["Ti", 0.4416, 0.2286, 0.6423], ["O", 0.9995, 0.8356, 0.5516], ["O", 0.5107, 0.617, 0.8121], ["O", 0.2787, 0.0262, 0.9484], ["O", 0.1069, 0.6258, 0.9926], ["Ti", 0.3868, 0.8641, 0.519], ["O", 0.2502, 0.3488, 0.8914], ["O", 0.6246, 0.1218, 0.451], ["O", 0.537, 0.5416, 0.4804], ["O", 0.0989, 0.1825, 0.7969], ["Ti", 0.0065, 0.3385, 0.7791], ["Ti", 0.0077, 0.2531, 0.6821], ["O", 0.8128, 0.8958, 0.8535], ["O", 0.9182, 0.4849, 0.7604], ["O", 0.7241, 0.4746, 0.5362], ["Ti", 0.9195, 0.4248, 0.933], ["O", 0.7033, 0.7019, 0.5738], ["O", 0.2047, 0.991, 0.7433], ["O", 0.9491, 0.7565, 0.9552], ["O", 0.3793, 0.3764, 0.4507], ["O", 0.0386, 0.7176, 0.7801], ["O", 0.1611, 0.9295, 0.8284], ["O", 0.7513, 0.6729, 0.7857], ["O", 0.7962, 0.277, 0.4766], ["O", 0.0959, 0.356, 0.7249], ["O", 0.8873, 0.3796, 0.9944], ["O", 0.2058, 0.6456, 0.869], ["O", 0.734, 0.9276, 0.5646], ["Ti", 0.5866, 0.848, 0.5828], ["O", 0.6578, 0.4067, 0.7984], ["Ti", 0.1699, 0.9723, 0.6855], ["O", 0.3148, 0.8782, 0.6687], ["O", 0.0868, 0.1791, 0.5554], ["Ti", 0.7201, 0.7725, 0.8373], ["Ti", 0.1482, 0.0988, 0.509], ["O", 0.4401, 0.0945, 0.6829], ["Ti", 0.7405, 0.3197, 0.748], ["O", 0.3441, 0.8568, 0.8797], ["Sm", 0.036, 0.2122, 0.8744], ["Ti", 0.621, 0.5499, 0.7726], ["Ti", 0.6327, 0.6258, 0.5189], ["Ti", 0.8708, 0.9824, 0.9008], ["O", 0.9674, 0.4307, 0.566], ["O", 0.0254, 0.0449, 0.4762], ["O", 0.9506, 0.4661, 0.4808], ["O", 0.5801, 0.6333, 0.9752], ["Ti", 0.364, 0.2208, 0.9024], ["O", 0.874, 0.8739, 0.4503], ["O", 0.0406, 0.0079, 0.9027], ["O", 0.7207, 0.6685, 0.8806], ["O", 0.7887, 0.9753, 0.9521], ["O", 0.0657, 0.4024, 0.83], ["O", 0.3024, 0.4746, 0.814], ["O", 0.3073, 0.7376, 0.8006], ["Sm", 0.77, 0.0943, 0.6072], ["Ti", 0.9694, 0.754, 0.6607], ["O", 0.4246, 0.3544, 0.6754], ["O", 0.4574, 0.9613, 0.4784], ["Ti", 0.055, 0.6933, 0.914], ["O", 0.8738, 0.8712, 0.6298], ["O", 0.8636, 0.7044, 0.7038], ["Ti", 0.2174, 0.0644, 0.794], ["O", 0.491, 0.2118, 0.8709], ["O", 0.8638, 0.3623, 0.8856], ["O", 0.6041, 0.4336, 0.9002], ["O", 0.8634, 0.2594, 0.7118], ["O", 0.0385, 0.8822, 0.6931], ["Ti", 0.1319, 0.1702, 0.611], ["O", 0.4802, 0.5768, 0.7361], ["Ti", 0.1441, 0.8681, 0.5767], ["O", 0.6223, 0.1272, 0.9824], ["O", 0.5351, 0.9299, 0.728], ["Ti", 0.6817, 0.3781, 0.5906]]}, "definitions": "The barrier for holes is the channel's valence edge less the insulator's, and that for electrons is the insulator's conduction edge less the channel's. By our own rule, the glass's valence edge passes over one filled level for every 20 anions, which in oxides usually puts it 0.2 to 0.7 eV under the highest, and with nitrogen can put it further. Its conduction edge passes over up to as many empty levels that are spread over fewer than ten atoms.", "run_times": ["r²SCAN and HSE06 on the channel's crystal in our DFT code (8 atoms): 26 s on 16 vCPUs (Intel Xeon).", "melt, quench and vibrations of the glass with PET-MAD, 6 runs (103 atoms): 820 to 1,685 s each on 4 vCPUs (AMD EPYC, Intel Xeon).", "r²SCAN relaxation of the glass in our DFT code, 6 runs (103 atoms): 212 to 670 s each on 16 vCPUs (AMD EPYC, Intel Xeon).", "levels of the glass in our DFT code, once with HSE06 and twice with dielectric-dependent PBE0, 6 runs (103 atoms): 325 to 711 s each on 16 vCPUs (AMD EPYC, Intel Xeon).", "melt and quench of the insulator on the channel with PET-MAD, 10 runs (219 atoms): 432 to 1,311 s each on 16 vCPUs (AMD EPYC, Intel Xeon).", "r²SCAN relaxation of the stack in our DFT code, 10 runs (219 atoms): 181 to 573 s each on 16 vCPUs (Intel Xeon)."]}